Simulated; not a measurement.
{"material": "amorphous SiO₂/largely crystalline HfO₂ with an oxide layer of 50% Ra and 50% Th", "family": "dipole layers between amorphous silica and largely crystalline hafnia", "design": {"dopant": "Ra", "codopant": "Th", "share": 50}, "added_cations_1e14_per_cm2": {"Ra": 3.63, "Th": 3.63}, "method": "Learned potentials made this structure. NEP89 quenched the two films, and PET-MAD relaxed them, and then, with every mass set to 25 u, melted the middle of the stack at 5000 K, held it at 3200 K for 4.5 ps, cooled it to 1400 K in 9 ps and then to 100 K, and relaxed it. r²SCAN at 500 eV (PAW, Γ point, dipole correction) then relaxed it for up to 12 steps, towards 0.12 eV/Å. Atoms tagged 0 stayed where the potentials put them, and those tagged 2 moved as one body. The undoped stacks' and crystalline oxides' values were calculated beforehand in the DFT code, with the same PAW files. A threshold shift is the vacuum step of a blank, which is the same stack with a layer of HfO₂, less this stack's.", "check_against_measurements": "This method missed its check: for six elements, differences between mean shifts were 0.32 V off, where 0.25 was allowed and predicting no change gives 0.44. That supports a large change's direction, and not its size. The other quantities are unchecked. No measured shift was compared for Ra. No measured shift was compared for Th.", "limits": "There is no silicon channel, gate metal or fixed charge, and the layer was put at the interface by hand. The potentials have no explicit long-range electrostatics. PET-MAD's energies favour large dipoles more than r²SCAN's do, so it probably exaggerates differences between layers. The slab's free faces can set its gap. The melt's height is fixed by an assumed volume for each oxide, which the added thickness mostly repeats.", "note": "This is one small glass. Its step scatters from glass to glass by 0.6 to 1.2 V, depending on the layer, so only the mean of many is a prediction. A state's shares are as the DFT code divides it among the atoms, and another division would give other shares.", "zero_of_the_shifts": "The blank only adds HfO₂ to HfO₂, which should shift nothing, yet its vacuum step lies 0.26 ± 0.05 V from that of the stack with no layer, for an unknown cause. So the zero of these shifts is unsure by about that much, and those from the blank were mostly more negative than the measured ones.", "threshold_shift_of_all_cells_V": {"mean": -0.759, "standard_error": 0.076, "cells": 128, "mean_from_the_stack_with_no_layer": -0.494}, "r2SCAN": {"vacuum_step_hafnia_less_silica_eV": 0.003, "slab_gap_eV": 3.967, "highest_filled_state_shares": {"O": 0.95, "Si": 0.0, "Hf": 0.04, "Ra": 0.0, "Th": 0.0}, "lowest_empty_state_shares": {"O": 0.55, "Si": 0.11, "Hf": 0.02, "Ra": 0.07, "Th": 0.25}, "threshold_shift_V": -1.019, "largest_force_left_eV_per_angstrom": 0.053, "dopants": {"Ra": {"effective_coordination_number": 6.81, "oxygen_bond_angstrom": 2.828, "share_of_its_oxygens_on_Si": 0.52, "share_of_its_oxygens_on_Hf": 0.48}, "Th": {"effective_coordination_number": 4.76, "oxygen_bond_angstrom": 2.284, "share_of_its_oxygens_on_Si": 0.53, "share_of_its_oxygens_on_Hf": 0.42}}, "Si_O_Si_bridges": 42, "oxygens_on_one_Si": 12, "O_O_bonds": 0}, "structure_from_the_learned_potentials": {"cell_angstrom": [10.5, 10.5, 30.0], "elements": "O Si O O O Si Si Si Si O O Si O O O O Si O O O O O O Si O Si O O O O O Si O O O O Si O O Si O O Si O Si Si O O O Si Si Si Si O Si Si O Si O O O Si Si O O O O O O O O O O Hf O O O Hf Hf Hf O O O Hf O O O O Hf Hf Hf Hf O Hf Hf O O O O O Hf Hf O O O Hf Hf Hf O O O O O O O Hf O O O O O O O Hf O O Hf Hf Hf O O Hf O O O O Hf O O O O O O Hf O O O O O O O O O Ra O O O Th Th Th Ra Ra Th Ra", "tags": "10011101111111000001100011010111011110101011100001010001110100000111000122221112212121111111212211222121222122221112111221121212211122112211221211111111111111111111", "positions_angstrom": [[6.905, 10.197, 11.643], [4.524, 10.298, 5.865], [1.972, 4.996, 6.411], [3.253, 10.441, 9.898], [4.0, 5.048, 10.936], [10.323, 8.632, 15.254], [3.104, 3.962, 6.981], [0.473, 8.662, 12.28], [6.101, 8.922, 11.028], [2.007, 9.096, 12.394], [6.967, 7.861, 14.177], [1.077, 3.179, 11.635], [3.865, 1.315, 12.242], [7.661, 3.015, 10.581], [4.598, 0.019, 7.503], [3.506, 0.895, 5.202], [0.924, 6.164, 6.876], [7.426, 4.479, 6.258], [9.435, 8.549, 8.575], [6.642, 10.453, 15.095], [7.34, 7.932, 10.816], [1.912, 10.171, 6.806], [0.801, 6.593, 8.445], [9.848, 1.529, 6.209], [1.47, 1.66, 11.113], [7.963, 6.494, 11.081], [3.828, 8.836, 5.641], [7.8, 3.286, 13.361], [4.62, 3.964, 6.314], [8.82, 1.286, 12.225], [2.938, 6.262, 13.109], [10.283, 7.407, 9.43], [3.237, 8.404, 8.159], [8.0, 5.535, 15.205], [8.286, 6.208, 12.629], [7.142, 8.317, 16.702], [3.072, 1.279, 10.868], [7.57, 10.186, 7.458], [10.16, 7.469, 16.372], [2.565, 8.672, 6.685], [9.593, 9.418, 11.93], [9.697, 3.078, 6.616], [8.508, 2.856, 11.989], [3.676, 2.528, 9.984], [7.374, 9.009, 15.278], [2.15, 1.126, 6.085], [9.974, 0.565, 7.522], [9.91, 5.659, 6.492], [6.497, 2.114, 6.845], [3.18, 4.06, 9.947], [7.138, 0.727, 6.275], [8.501, 10.478, 11.385], [8.919, 4.444, 6.964], [8.658, 4.427, 8.582], [4.135, 9.626, 8.788], [7.337, 4.214, 9.517], [5.439, 9.066, 9.545], [7.284, 6.233, 13.948], [6.092, 4.233, 8.46], [0.706, 7.83, 10.772], [2.488, 2.455, 6.98], [8.942, 10.105, 8.34], [6.124, 3.7, 6.917], [1.508, 7.546, 6.202], [8.492, 1.073, 5.43], [6.93, 5.425, 10.499], [8.708, 0.212, 9.806], [9.277, 6.408, 10.168], [3.309, 4.565, 8.446], [6.03, 0.002, 5.329], [0.724, 1.404, 5.352], [9.992, 3.521, 11.811], [3.548, 2.806, 22.98], [5.298, 3.923, 23.262], [0.051, 5.333, 22.78], [5.291, 5.294, 24.731], [9.007, 6.512, 20.167], [7.295, 0.147, 20.726], [7.05, 5.634, 20.661], [7.05, 1.34, 24.371], [7.048, 0.083, 22.789], [8.664, 4.16, 21.131], [1.797, 0.043, 24.743], [3.702, 2.812, 16.28], [7.045, 8.057, 22.972], [5.31, 9.718, 21.157], [1.809, 9.347, 21.125], [8.854, 9.387, 21.15], [3.345, 0.108, 20.688], [5.198, 3.094, 19.37], [0.068, 5.304, 20.68], [1.805, 2.794, 19.369], [3.536, 5.334, 22.78], [8.525, 2.951, 19.302], [8.801, 3.921, 23.264], [8.794, 5.296, 24.732], [5.321, 3.071, 17.367], [5.27, 4.259, 21.071], [8.803, 0.044, 24.741], [5.298, 0.044, 24.744], [5.295, 9.174, 23.272], [3.478, 5.648, 20.551], [3.545, 0.082, 22.788], [9.955, 2.069, 15.415], [0.05, 2.806, 22.982], [3.541, 6.585, 24.365], [1.798, 3.924, 23.268], [0.133, 10.484, 20.506], [0.05, 0.084, 22.784], [0.044, 8.058, 22.975], [5.302, 2.486, 24.791], [1.79, 7.737, 24.795], [6.987, 4.346, 19.096], [4.083, 6.762, 18.864], [1.815, 4.099, 21.12], [3.549, 1.337, 24.371], [2.784, 1.078, 15.831], [3.41, 4.222, 19.104], [6.962, 9.485, 19.153], [1.801, 2.486, 24.798], [5.296, 7.734, 24.793], [1.653, 1.37, 20.836], [1.831, 2.988, 17.212], [7.043, 6.587, 24.36], [6.662, 1.866, 19.924], [7.041, 5.332, 22.776], [5.304, 8.231, 19.633], [8.796, 9.174, 23.268], [0.05, 1.335, 24.372], [6.774, 6.906, 19.013], [8.166, 2.53, 17.377], [0.882, 1.226, 16.529], [7.052, 2.807, 22.977], [8.791, 7.736, 24.792], [1.618, 6.469, 20.153], [5.832, 5.568, 13.671], [1.794, 9.174, 23.268], [3.543, 8.057, 22.981], [0.708, 1.083, 18.524], [10.44, 3.847, 19.215], [1.795, 5.294, 24.742], [8.799, 2.487, 24.798], [5.278, 6.838, 21.097], [0.044, 6.588, 24.365], [5.095, 2.532, 14.73], [0.159, 7.955, 13.75], [3.74, 1.712, 19.485], [3.397, 4.525, 15.358], [0.894, 9.731, 15.774], [1.855, 3.545, 12.997], [4.925, 8.39, 11.976], [9.048, 1.304, 20.342], [1.618, 4.177, 10.435], [5.78, 5.732, 16.79], [8.933, 9.463, 15.075], [10.433, 9.142, 18.997], [3.76, 9.443, 19.107], [8.65, 8.058, 18.452], [3.128, 7.204, 11.359], [7.614, 2.081, 15.338], [0.193, 4.861, 14.897], [4.065, 10.164, 14.098], [4.165, 4.132, 13.271], [2.003, 7.988, 17.914]]}, "structure_after_r2SCAN": {"cell_angstrom": [10.5, 10.5, 30.0], "elements": "O Si O O O Si Si Si Si O O Si O O O O Si O O O O O O Si O Si O O O O O Si O O O O Si O O Si O O Si O Si Si O O O Si Si Si Si O Si Si O Si O O O Si Si O O O O O O O O O O Hf O O O Hf Hf Hf O O O Hf O O O O Hf Hf Hf Hf O Hf Hf O O O O O Hf Hf O O O Hf Hf Hf O O O O O O O Hf O O O O O O O Hf O O Hf Hf Hf O O Hf O O O O Hf O O O O O O Hf O O O O O O O O O Ra O O O Th Th Th Ra Ra Th Ra", "tags": "10011101111111000001100011010111011110101011100001010001110100000111000122221112212121111111212211222121222122221112111221121212211122112211221211111111111111111111", "positions_angstrom": [[6.876, 10.222, 11.58], [4.524, 10.298, 5.865], [1.972, 4.996, 6.411], [3.228, 10.426, 9.876], [3.951, 4.998, 10.92], [10.267, 8.613, 15.215], [3.104, 3.962, 6.981], [0.44, 8.685, 12.253], [6.071, 8.926, 11.038], [1.969, 9.135, 12.344], [6.942, 7.881, 14.039], [1.013, 3.147, 11.578], [3.844, 1.418, 12.157], [7.624, 2.98, 10.545], [4.598, 0.019, 7.503], [3.506, 0.895, 5.202], [0.924, 6.164, 6.876], [7.426, 4.479, 6.258], [9.435, 8.549, 8.575], [6.591, 10.484, 14.953], [7.283, 7.903, 10.845], [1.912, 10.171, 6.806], [0.801, 6.593, 8.445], [9.848, 1.529, 6.209], [1.41, 1.628, 11.049], [7.943, 6.48, 11.096], [3.828, 8.836, 5.641], [7.687, 3.302, 13.288], [4.62, 3.964, 6.314], [8.798, 1.289, 12.216], [2.812, 6.239, 13.049], [10.266, 7.399, 9.431], [3.237, 8.404, 8.159], [7.849, 5.524, 15.198], [8.262, 6.159, 12.634], [6.882, 8.328, 16.564], [3.022, 1.286, 10.812], [7.57, 10.186, 7.458], [10.151, 7.404, 16.281], [2.565, 8.672, 6.685], [9.557, 9.421, 11.882], [9.697, 3.078, 6.616], [8.455, 2.849, 11.971], [3.592, 2.494, 9.857], [7.269, 9.023, 15.17], [2.15, 1.126, 6.085], [9.974, 0.565, 7.522], [9.91, 5.659, 6.492], [6.497, 2.114, 6.845], [3.127, 4.032, 9.926], [7.138, 0.727, 6.275], [8.473, 10.496, 11.362], [8.919, 4.444, 6.964], [8.658, 4.427, 8.582], [4.135, 9.626, 8.788], [7.333, 4.203, 9.514], [5.432, 9.052, 9.532], [7.199, 6.229, 13.916], [6.092, 4.233, 8.46], [0.68, 7.832, 10.754], [2.488, 2.455, 6.98], [8.942, 10.105, 8.34], [6.124, 3.7, 6.917], [1.508, 7.546, 6.202], [8.492, 1.073, 5.43], [6.924, 5.41, 10.488], [8.709, 0.24, 9.786], [9.248, 6.415, 10.161], [3.309, 4.565, 8.446], [6.03, 0.002, 5.329], [0.724, 1.404, 5.352], [9.936, 3.515, 11.763], [3.4, 2.912, 22.86], [5.15, 4.029, 23.142], [-0.097, 5.439, 22.66], [5.143, 5.4, 24.611], [8.87, 6.564, 20.0], [7.152, 0.211, 20.609], [6.9, 5.702, 20.534], [6.902, 1.446, 24.251], [6.9, 0.189, 22.669], [8.514, 4.253, 21.034], [1.648, 0.15, 24.623], [3.551, 2.854, 16.25], [6.897, 8.163, 22.852], [5.167, 9.798, 21.05], [1.66, 9.437, 20.974], [8.71, 9.47, 21.054], [3.201, 0.195, 20.552], [5.072, 3.159, 19.25], [-0.071, 5.385, 20.569], [1.661, 2.87, 19.255], [3.388, 5.44, 22.66], [8.38, 3.013, 19.227], [8.653, 4.028, 23.145], [8.646, 5.402, 24.612], [5.243, 3.076, 17.256], [5.123, 4.348, 20.948], [8.655, 0.15, 24.621], [5.15, 0.15, 24.625], [5.147, 9.28, 23.152], [3.341, 5.724, 20.425], [3.397, 0.188, 22.668], [9.795, 2.107, 15.322], [-0.098, 2.913, 22.862], [3.393, 6.691, 24.245], [1.65, 4.03, 23.148], [-0.022, 10.56, 20.354], [-0.099, 0.19, 22.664], [-0.104, 8.164, 22.855], [5.154, 2.593, 24.671], [1.642, 7.843, 24.675], [6.839, 4.409, 18.972], [3.932, 6.848, 18.773], [1.679, 4.174, 20.999], [3.401, 1.443, 24.251], [2.611, 1.198, 15.668], [3.292, 4.289, 18.964], [6.832, 9.553, 19.034], [1.652, 2.592, 24.678], [5.148, 7.84, 24.673], [1.504, 1.453, 20.714], [1.66, 3.057, 17.107], [6.895, 6.693, 24.241], [6.51, 1.957, 19.899], [6.892, 5.439, 22.656], [5.164, 8.312, 19.531], [8.648, 9.281, 23.148], [-0.098, 1.441, 24.252], [6.614, 6.971, 18.914], [8.071, 2.442, 17.367], [0.727, 1.271, 16.416], [6.904, 2.914, 22.858], [8.643, 7.842, 24.672], [1.478, 6.544, 20.084], [5.738, 5.604, 13.589], [1.646, 9.281, 23.148], [3.395, 8.163, 22.861], [0.577, 1.149, 18.419], [10.29, 3.921, 19.124], [1.646, 5.401, 24.622], [8.651, 2.593, 24.678], [5.132, 6.932, 21.01], [-0.104, 6.694, 24.245], [4.974, 2.526, 14.679], [0.106, 7.969, 13.7], [3.586, 1.792, 19.34], [3.272, 4.526, 15.272], [0.813, 9.748, 15.707], [1.8, 3.512, 12.924], [4.861, 8.456, 11.964], [8.896, 1.369, 20.242], [1.555, 4.14, 10.369], [5.536, 5.831, 16.716], [8.854, 9.406, 15.125], [10.18, 9.266, 18.826], [3.662, 9.562, 18.974], [8.475, 8.087, 18.292], [3.092, 7.213, 11.352], [7.423, 2.167, 15.318], [0.148, 4.868, 14.809], [3.983, 10.228, 14.049], [4.097, 4.076, 13.228], [1.831, 8.101, 17.904]]}, "run_times": ["melt and quench of 2 cells with the learned potential PET-MAD, 64 runs (164 atoms): 2,146 to 8,077 s each on 4 vCPUs (AMD EPYC, Intel Xeon).", "r²SCAN relaxation, 128 runs (164 atoms): 296 to 2,464 s each on 16 vCPUs (AMD EPYC, Intel Xeon).", "HSE06 single point, 4 runs (164 atoms): 992 to 1,272 s each on 16 vCPUs (Intel Xeon)."]}